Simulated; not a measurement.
{"formula": "Hf2Pd2AlSb", "space_group": "I-42d", "property": "point defect", "of": {"defect": "N on Sb's site"}, "method": {"name": "HSE06 supercell at one k-point, with the atoms held where r²SCAN left them after a search in PBEsol, and corrected for its size", "program": "VASP 6.6.1, with our DFT code for the band gap and the permittivities, our DFT code for the step to the valence-band top, and pydefect 0.10.1 for the correction", "known_error": "This sort of defect wasn't checked systematically, but donors' levels deeper than 0.1 eV were 0.3 eV from measured ones on average, and anion vacancies' 0.5 eV. Any check of this hybrid's levels against measurement, here or in the notes, used r²SCAN's step from the supercell's highest filled level to the valence-band top. None was repeated with the hybrid's own step, which is used here. That step is calculated in our DFT code, and is taken to be the same in VASP."}, "notes": ["Charges from +2 to −4 were calculated, in a supercell of 60 atoms whose images lie 11.7 Å apart. There, at one mean-value k-point, away from Γ, VASP relaxed 29 defect structures with PBEsol, and then, with r²SCAN, the best at each charge that the defect held. A relaxation stops, often at its first step in the second functional, once it is predicted to gain under 4 meV more in the first or 8 meV in the second, and that gain is counted. One that runs out of steps may have up to 50 meV left. The size correction (after Kumagai and Oba) uses a static permittivity of 22 to 23 by axis.", "This method has missed carriers that trap themselves on low-spin Co in its oxides, so it may miss one on Pd here, and a level near a band edge may in truth be deeper.", "The remaining notes are on the crystal's structure and ground state.", "In an intermetallic compound, boride, carbide or silicide of a transition metal, the gap in r²SCAN can be too wide as well as too narrow."], "caution": "Some of these results are doubtful; see the notes after them.", "structure": {"cell": {"a": 6.245, "c": 12.492}, "sites": [["Hf", "8c", 0, 0, 0.2449], ["Pd", "8d", 0.2425, 0.25, 0.125], ["Al", "4a", 0, 0, 0], ["Sb", "4b", 0, 0, 0.5]], "relaxed_in": "r²SCAN", "starting_structure": "a calculated one from the Open Quantum Materials Database"}, "values": {"host_band_gap_eV": 0.69, "stable_charges": [0, -1], "transition_levels": [{"charges": "0/-1", "above_valence_band_eV": null, "below_conduction_band_eV": null}]}, "ground_state": {"method": "r²SCAN", "program": "our DFT code", "energy_above_hull_meV_per_atom": 0, "magnetic_order": "none"}, "notes_on_the_results": {"notes": ["VASP then ran HSE06 on four of the defect's structures and on the perfect cell, with the atoms held. Those are the states that were stable in r²SCAN or might become so, and the hybrid hasn't tested any other charge. The valence-band top is the perfect cell's highest level, moved by HSE06's own step from its k-point to the true top, and the gap of 0.7 eV is HSE06's by our DFT code. These values leave out spin–orbit coupling, which narrows the ground state's gap by 0.02 eV. The step from the perfect cell's highest filled level to the valence-band top is 0.21 eV, by two HSE06 runs in our DFT code on r²SCAN's structures: the perfect supercell at its one k-point, and the crystal's own cell on a k-mesh. Having only one k-point shifts that level, usually downwards through the exact exchange, and counting the step from it cancels that error.", "A carrier that is widely spread in r²SCAN isn't shown to be localised in the hybrid. In so small a cell its exchange with itself and the size correction then make its level too deep, so that isn't settled.", "As the Fermi level rises through the gap, the defect's charge goes from 0 to −1. (0/−1) isn't settled, and came out 0.02 eV above the valence-band top and 0.67 eV below the conduction-band bottom. No positive state was found to be stable in the gap.", "Counting from the valence-band top, the study from r²SCAN's energies, in the same gap, has (0/−1) not settled.", "At a charge of 0, it has 3 Hf at 2.06 to 2.20 Å and 2 Pd at 2.77 Å, where Sb had 4 Pd at 2.73 Å and 6 Hf at 3.12 to 3.19 Å (of which 3 Hf are now 4.10 to 4.35 Å away and 2 Pd are now 2.95 to 4.16 Å away), and lies 1.4 Å off the site. At a charge of −1, with one unpaired electron and 63% of the atoms' spin on four Hf and one Pd, it has 2 Hf at 2.02 to 2.05 Å, 1 Al at 2.06 Å and 1 Pd at 2.08 Å, where Sb had 4 Pd at 2.73 Å and 6 Hf at 3.12 to 3.19 Å (of which 4 Hf are now 3.73 to 5.22 Å away and 3 Pd are now 3.61 to 4.86 Å away), and lies 2.4 Å off the site.", "At a charge of −1 it has moved so far that it is really an interstitial beside a vacancy. An electron that might trap itself beside it wasn't sought. Only the nearest neighbours are listed, so longer bonds may be left out."]}, "run_times": {"this_property": ["Our DFT code, r²SCAN single point (12 atoms, 36 k-points): 18 s on 4 vCPUs (Intel Xeon).", "Our DFT code, HSE06 single point with band energies (12 atoms, 75 k-points, bands at 5 k-points): 4.8 min on 16 vCPUs (Intel Xeon).", "Our DFT code, r²SCAN single point with band energies (12 atoms, 75 k-points, bands at 4 k-points): 27 s on 4 vCPUs (Intel Xeon).", "Our DFT code, r²SCAN DFPT Γ-point phonons, permittivity and Born charges with their ground state (12 atoms, 147 k-points, further k-points of its own for the field's response): 4.9 min on 16 vCPUs (Intel Xeon).", "pydefect, finite-size charge corrections, 35 runs: 2 s each on 4 vCPUs (Intel Xeon), summing to 70 s.", "Our DFT code, HSE06 single point of the perfect supercell for the step to the valence-band top (60 atoms, 1 k-point): 26 s on 16 vCPUs (Intel Xeon).", "Our DFT code, HSE06 single point with band edges for the step to the valence-band top (12 atoms, 100 k-points): 33 s on 16 vCPUs (Intel Xeon).", "Its runs, timed or not, include those on the perfect crystal, and the semilocal search for the defect's structures."]}}